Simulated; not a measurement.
{"formula": "Y4SnTe4", "space_group": "C2/m", "property": "relaxed structure and formation energy", "method": {"name": "r²SCAN+rVV10", "program": "dft", "known_error": "On compounds with a large volume per atom in our tests, it missed measured formation enthalpies by 0.06 eV per atom and volumes by 1.7% on average. Its competing phases and elements may have used one too. Put on one zero, their energies agreed within 0.13 meV per atom in nine of ten, but about one magnetic run in fifty ended in another state."}, "notes": ["A learned potential took the relaxation's first steps, and DFT finished it. No distortion of lower symmetry was looked for, except any that an order of spins or orbitals brings, so the crystal may be unstable against one.", "The values with spin–orbit coupling rest on a further run, with no atom moved. All the others leave it out.", "The hull is built from a list of measured and predicted phases of these elements, in the same method. Most of those were relaxed by a learned potential and then loosely by DFT, which in a few left the potential's cell as it was.", "In our tests the cohesive energies of 22 transition metals missed by 0.4 eV per atom on average, and a compound carries its elements' errors in proportion.", "The states at the Fermi level are averaged over about 0.1 eV.", "A label such as Y1 counts that element's sites, in the structure's order.", "The formation energy is relative to hcp Y (ferromagnetic in r²SCAN+rVV10, unlike the real metal; the moments lower that metal by about 40 meV per Y atom), grey Sn and trigonal Te.", "Our list of phases has no other structure of this formula, so none was compared."], "structure": {"cell": {"a": 14.519, "b": 4.357, "c": 10.672, "beta": 119.86}, "sites": [["Y", "4i", 0.1971, 0, 0.3004], ["Y", "4i", 0.4053, 0, 0.1009], ["Sn", "2a", 0, 0, 0], ["Te", "4i", 0.1977, 0, 0.7987], ["Te", "4i", 0.3981, 0, 0.5966]], "relaxed_in": "r²SCAN+rVV10", "before_relaxation": {"source": "a guess, made by putting other elements into another crystal's structure, and relaxing or resizing it with learned potentials", "space_group": "C2/m", "cell": {"a": 14.65, "b": 4.366, "c": 10.758, "beta": 120.08}, "sites": [["Y", "4i", 0.1986, 0, 0.2985], ["Y", "4i", 0.4064, 0, 0.1028], ["Sn", "2a", 0, 0, 0], ["Te", "4i", 0.1991, 0, 0.8019], ["Te", "4i", 0.3954, 0, 0.5975]]}}, "values": {"formation_energy_eV_per_atom": -1.521, "energy_above_hull_meV_per_atom": 8, "cohesive_energy_eV_per_atom": 4.95, "band_gap_eV": 0.0, "states_at_fermi_level_per_eV_per_atom": 0.06, "unenhanced_sommerfeld_coefficient_mJ_per_K2_per_mol_of_atoms": 0.14, "density_g_per_cm3": 5.59, "volume_Å3_per_atom": 32.53, "magnetic_order": "none", "formation_energy_with_spin_orbit_eV_per_atom": -1.515, "band_gap_with_spin_orbit_eV": 0.0, "states_at_fermi_level_with_spin_orbit_per_eV_per_atom": 0.08, "dimensions_of_bonding": 3, "is_polar": false, "nearest_neighbours_Å": {"Y–Sn": 3.04, "Y–Te": 3.05}, "neighbours": {"Y1": "5 Te (1 at 3.05, 2 at 3.06 and 2 at 3.13 Å) and 1 Sn at 3.05 Å", "Y2": "2 Sn at 3.04 Å and 4 Te (1 at 3.07, 2 at 3.12 and 1 at 3.13 Å)", "Sn": "6 Y (4 at 3.04 and 2 at 3.05 Å) [octahedron]", "Te1": "5 Y (2 at 3.12 and 3 at 3.13 Å)", "Te2": "4 Y (1 at 3.05, 2 at 3.06 and 1 at 3.07 Å)"}, "lowest_mixture_of_other_formulas": [{"formula": "Y5SnTe5", "space_group": "C2/m", "share_of_atoms": 0.873, "formation_energy_eV_per_atom": -1.56, "structure_is_from": "Alexandria"}, {"formula": "Y2Te3", "space_group": "Fddd", "share_of_atoms": 0.079, "formation_energy_eV_per_atom": -1.685, "structure_is_from": "the Materials Project"}, {"formula": "YSn2", "space_group": "Cmcm", "share_of_atoms": 0.048, "formation_energy_eV_per_atom": -0.69, "structure_is_from": "the Materials Project"}], "energy_above_that_mixture_meV_per_atom": 8}, "notes_on_the_results": {"notes": ["Through its 5 Te, Y1 shares edges with 5 Y, and corners with 7 Y (Y–Te–Y 88 to 180°). Through its 4 Te, Y2 shares edges with 3 Y, and corners with 9 Y (Y–Te–Y 88 to 180°). That count leaves out Sn.", "The relaxed crystal is itself among the listed phases, one built by analogy with a form of Er₄SnTe₄.", "No lower state came from starting with parallel spins.", "It has no gap, as the valence and conduction bands overlap, by at least 0.31 eV.", "With spin–orbit coupling it has no gap, as the valence and conduction bands overlap by at least 0.41 eV. Without it there is none, as they overlap by at least 0.31 eV. The two overlaps come from different k-points, so a change in them needn't all be the coupling's."]}, "run_times": {"relaxation_and_ground_state": ["The learned potential PET-MAD, first guess at the structure, which DFT may not use (9 atoms): 11 s on 4 vCPUs (AMD EPYC).", "r²SCAN+rVV10 single point, 2 runs (9 atoms): 14 s (108 k-points, light settings) and 16 s (36 k-points, spin-polarised) on 4 vCPUs (AMD EPYC).", "r²SCAN+rVV10 single point, 3 runs (9 atoms): from 10 s (108 k-points, spin-polarised, light settings) to 15 s (300 k-points) on 16 vCPUs (AMD EPYC), summing to 36 s.", "r²SCAN+rVV10 relaxation (9 atoms, 144 k-points, 5 steps): 14 s on 16 vCPUs (AMD EPYC).", "r²SCAN+rVV10 single point with band energies, 2 runs (9 atoms, 144 k-points): 17 s (bands at 20 k-points) and 21 s (bands at 232 k-points) on 16 vCPUs.", "r²SCAN+rVV10 single point with density of states (9 atoms, 81 k-points, 648-point k-mesh for the density of states): 13 s on 16 vCPUs (AMD EPYC).", "r²SCAN+rVV10+SOC single point with density of states (9 atoms, 81 k-points, 648-point k-mesh for the density of states): 35 s on 16 vCPUs (AMD EPYC).", "r²SCAN+rVV10+SOC single point with band energies (9 atoms, 81 k-points, bands at 11 k-points): 14 s on 16 vCPUs (AMD EPYC).", "Together these used 43 vCPU-minutes."]}}